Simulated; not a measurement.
{"formula": "Y5AgZn4", "space_group": "P4/mmm", "property": "plasma frequency and Fermi velocity", "method": {"name": "r²SCAN", "program": "The DFT code and BoltzTraP2 26.3.1", "known_error": "In our tests on 28 metals, its plasma frequencies missed the measured ones by 13% in the median and were mostly too high, most of all in the magnets Fe and FeSn, at 1.7 and 2.6 times the measured."}, "notes": ["BoltzTraP2 interpolated the bands from 588 irreducible k-points. The sums over the Fermi surface are at 300 K, without spin–orbit coupling. The plasma frequency is Drude's, unscreened. All electrons are taken to have one mean free path λ, which isn't calculated. Correlations that make electrons heavier are left out."], "structure": {"cell": {"a": 3.572, "c": 17.92}, "sites": [["Y", "1a", 0, 0, 0], ["Y", "2g", 0, 0, 0.1986], ["Y", "2g", 0, 0, 0.3963], ["Ag", "1d", 0.5, 0.5, 0.5], ["Zn", "2h", 0.5, 0.5, 0.1002], ["Zn", "2h", 0.5, 0.5, 0.2967]], "relaxed_in": "r²SCAN", "starting_structure": "a calculated one from the Alexandria database"}, "values": {"plasma_frequency_eV": 3.58, "rms_fermi_velocity_1e5_m_per_s": 3.59, "resistivity_times_mean_free_path_1e-16_ohm_m2": 15.0, "lowest_plasma_frequency_eV": 3.12, "highest_plasma_frequency_eV": 3.79, "resistivity_times_mean_free_path_along_best_axis_1e-16_ohm_m2": 13.7, "resistivity_times_mean_free_path_along_worst_axis_1e-16_ohm_m2": 18.9}, "ground_state": {"method": "r²SCAN", "program": "dft", "energy_above_hull_meV_per_atom": 0, "magnetic_order": "none"}, "notes_on_the_results": {"notes": ["The plasma frequency is 3.79 eV in the ab plane and 3.12 along c, with a root mean square of 3.58. On their own k-mesh, these sums have 0.87 states per eV and atom at the Fermi level.", "The resistivity times λ is 13.7 × 10⁻¹⁶ Ω m² in the ab plane and 18.9 along c, with a harmonic mean of 15.0."]}, "run_times": {"this_property": ["r²SCAN single point with band energies (10 atoms, 256 k-points, bands at 45 k-points): 22 s on 4 vCPUs (AMD EPYC).", "r²SCAN single point with band energies, 6 runs (10 atoms, 256 k-points): from 11 s (bands at 108 k-points) to 20 s (bands at 320 k-points) on 16 vCPUs (AMD EPYC), summing to 1.7 min.", "BoltzTraP2, band interpolation and Boltzmann transport, 4 runs (10 atoms, 10 bands): from 3 s (45 irreducible k-points) to 7 s (588 irreducible k-points) on 4 vCPUs (AMD EPYC), summing to 20 s.", "Together these used 30 vCPU-minutes."]}}